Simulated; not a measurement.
{"formula": "Co5Zn4", "space_group": "I4/mmm", "property": "electric field gradients and quadrupole couplings", "method": {"name": "r²SCAN", "program": "dft", "known_error": "These runs use the DFT code's usual PAW data, as the ground state did."}, "notes": ["The gradients are for atoms at rest. Vzz is the tensor's principal value of largest size. A coupling is the size of eQVzz/h, for the isotope's tabulated quadrupole moment Q (Stone, IAEA, INDC(NDS)-0833, 2021). A site's number counts its element's sites in the structure's order.", "The gradients are those of the magnetic state, whose order, uneven filling of the orbitals or slight distortion can give a site a gradient or an asymmetry that the structure's symmetry forbids. Where it makes a site's atoms differ, the largest is given. An NQR line leaves out the hyperfine field of that order, which would split it.", "The remaining notes are on the crystal's structure and ground state.", "r²SCAN puts the magnetic metals Cr, Fe and Co too low in energy beside many of their compounds, so one that has been made can seem unstable, most of all where that element is among its competing phases.", "r²SCAN can give a metal moments that are too large, or that the real one lacks, and can choose the wrong order."], "caution": "Some of these results are doubtful; see the notes after them.", "structure": {"cell": {"a": 7.712, "c": 3.64}, "sites": [["Co", "2a", 0, 0, 0], ["Co", "8h", 0.335, 0.335, 0], ["Zn", "8i", 0.3232, 0, 0]], "relaxed_in": "r²SCAN", "starting_structure": "a calculated one from the Alexandria database"}, "values": {"sites": {"Co1": {"Vzz_1e21_V_per_m2": 2.97, "asymmetry": 0.0, "Vzz_axis": "along c", "isotope": "59Co", "quadrupole_coupling_size_MHz": 30.2, "highest_NQR_line_MHz": 6.46}, "Co2": {"Vzz_1e21_V_per_m2": 3.24, "asymmetry": 0.31, "Vzz_axis": "at right angles to c", "isotope": "59Co", "quadrupole_coupling_size_MHz": 32.9, "highest_NQR_line_MHz": 6.98}, "Zn": {"Vzz_1e21_V_per_m2": -2.13, "asymmetry": 0.68, "isotope": "67Zn", "quadrupole_coupling_size_MHz": 6.27, "highest_NQR_line_MHz": 1.75}}}, "ground_state": {"method": "r²SCAN", "program": "dft", "energy_above_hull_meV_per_atom": 98, "magnetic_order": "ferromagnetic"}, "notes_on_the_results": {"notes": ["At Zn, a coarser mesh of k-points may change the gradient by up to a quarter, or by 0.04 × 10²¹ V/m² where it is small.", "The remaining notes are on the crystal's structure and ground state.", "The search of magnetic orders also led to another form, with space group Fmmm and 12.10 Å³ per atom, which is 10 meV per atom lower, and which the energy above the hull doesn't count."]}, "run_times": {"this_property": ["r²SCAN single point with electric field gradients (9 atoms, 3,993 k-points, spin-polarised): 49 s on 16 vCPUs (Intel Xeon).", "r²SCAN single point with electric field gradients on a coarser k-mesh as a check (9 atoms, 2,187 k-points, spin-polarised): 2.6 min on 4 vCPUs (Intel Xeon).", "Together these used 23 vCPU-minutes."]}}